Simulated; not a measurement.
{"formula": "PrPt2", "space_group": "Fd-3m", "property": "relaxed structure and ground state", "method": {"name": "PBE", "program": "VASP 6.6.1", "in_general": "The crystal is relaxed with density functional theory in VASP, a plane-wave PAW code, using PBE, a GGA functional, with spin. DFT starts from a learned potential's guess (PET-MAD or PET-OMat) where that lies near the starting structure, and from the starting structure too where the guess goes far. A few collinear magnetic orders are tried wherever a moment survives, and the relaxation keeps the starting symmetry unless such an order lowers it. All this is at 0 K, for perfectly ordered crystals, without zero-point energy, spin–orbit coupling, a Hubbard U or long-range dispersion forces. VASP gives the energies, forces and stresses, and our own optimiser moves the atoms and the cell, with the stress corrected for the finite cutoff.", "caveats": ["Holding 4f in the core can leave false steps in formation energy against La and Lu, which keep it in the valence. We haven't measured them in PBE. A frozen 4f shell overstates the lanthanides' contraction. In our r²SCAN tests against measured cells, insulators' volumes were typically 2% too large with Pr or Nd and 1 to 2% too small with Dy to Tm, against 0.5% too large with Y, La or Lu.", "Our PAW files hold the 4f electrons of Pr in the core, as those of a trivalent ion, so its 4f moments and levels are left out unless a method treats that shell by name."]}, "notes": ["Pr is calculated as trivalent, with its 4f electrons held in the core, so their moment and levels are left out.", "Holding 4f in the core can leave false steps in formation energy against La and Lu, which keep it in the valence. We haven't measured them in PBE. A frozen 4f shell overstates the lanthanides' contraction. In our r²SCAN tests against measured cells, insulators' volumes were typically 2% too large with Pr or Nd and 1 to 2% too small with Dy to Tm, against 0.5% too large with Y, La or Lu."], "values": {"volume_Å3_per_atom": 20.03, "density_g_per_cm3": 14.67, "formation_energy_eV_per_atom": -1.023, "band_gap_eV": 0.0, "magnetic_order_without_4f_moments": "none"}, "structure": {"origin_choice": 2, "cell": {"a": 7.834}, "sites": [["Pr", "8a", 0.125, 0.125, 0.125], ["Pt", "16d", 0.5, 0.5, 0.5]], "relaxed_in": "PBE", "starting_structure": "a measured one from the Crystallography Open Database", "before_relaxation": {"space_group": "Fd-3m", "origin_choice": 2, "cell": {"a": 7.709}, "sites": [["Pr", "8a", 0.125, 0.125, 0.125], ["Pt", "16d", 0.5, 0.5, 0.5]]}}, "measured": ["Measured at an unlisted temperature: a = 7.709 Å (Cryst. Electr. Field Eff. f-Electron Magn., Proc. 4th Int. Conf. 1981, 13, 1982; COD 1538203). The relaxed volume is 4.9% larger."], "notes_on_the_results": {"notes": ["Relaxed PrPt₂: space group Fd-3m, 6 atoms in the primitive cell, 20.03 Å³ per atom, 14.67 g/cm³", "Neighbours: Pr has 12 Pt at 3.25 Å and 4 Pr at 3.39 Å. Pt has 6 Pt at 2.77 Å and 6 Pr at 3.25 Å [icosahedron].", "Formation energy: −1.023 eV per atom, from double hcp Pr (space group P6_3/mmc) and fcc Pt (space group Fm-3m).", "Magnetism: no moments. No lower state came from starting with parallel spins. Pr's 4f moment is left out, since its 4f electrons are held in the core.", "Band gap (PBE): none, so it is a metal. The density of states at the Fermi level, averaged over about 0.1 eV, is 0.30 per eV per atom."]}, "run_times": {"this_calculation": ["The learned potential PET-OMat, first guess at the structure, which DFT may not use (6 atoms): 7 s on 4 vCPUs (Intel Xeon).", "VASP, PBE single point, 4 runs (6 atoms): from 12 s (6×6×6 k-mesh, light settings) to 31 s (6×6×6 k-mesh, spin-polarised, light settings) on 16 vCPUs, summing to 83 s.", "The learned potential PET-OMat, finite-difference Hessian to precondition DFT's relaxation (6 atoms): 10 s on 4 vCPUs (AMD EPYC).", "VASP, PBE relaxation (6 atoms, 6×6×6 k-mesh, 2 steps): 33 s on 16 vCPUs (AMD EPYC).", "VASP, PBE single point with band energies (6 atoms, 7×7×7 k-mesh, bands at 45 k-points): 35 s on 16 vCPUs (AMD EPYC).", "Together these used 41 vCPU-minutes."]}}